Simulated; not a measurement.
{"formula": "Nb8PdSi2Sb4", "space_group": "I-42m", "property": "electric field gradients and quadrupole couplings", "method": {"name": "r²SCAN", "program": "our DFT code", "known_error": "In our tests on 74 crystals, 83 quadrupole couplings of various elements lay typically 10% from the measured ones, and within 25% four times in five, though small ones can be far off."}, "notes": ["The gradients are for atoms at rest. Vzz is the tensor's principal value of largest size. A coupling is the size of eQVzz/h, for the isotope's tabulated quadrupole moment Q (Stone, IAEA, INDC(NDS)-0833, 2021).", "Spin–orbit coupling is left out, which can move the gradients at and beside Sb. In our tests it moved some heavy elements' by next to nothing, and Bi's in Bi₂Se₃ by over half.", "The gradient at Pd is what is left of large parts that cancel. In our repeats of gradients over 0.3 × 10²¹ V/m² that passed our other checks, our DFT code's and VASP's sizes differed by over a quarter at 3 of 36 sites of Pd and 12 of 55 of Pt."], "caution": "Some of these results are doubtful; see the notes after them.", "values": {"sites": {"Nb": {"Vzz_1e21_V_per_m2": 5.01, "asymmetry": 0.54, "isotope": "93Nb", "quadrupole_coupling_size_MHz": 38.7, "highest_NQR_line_MHz": 6.3}, "Pd": {"Vzz_1e21_V_per_m2": -1.26, "asymmetry": 0.0, "isotope": "105Pd", "quadrupole_coupling_size_MHz": 20.0, "highest_NQR_line_MHz": 6.01}, "Si": {"Vzz_1e21_V_per_m2": 3.52, "asymmetry": 0.16}, "Sb": {"Vzz_1e21_V_per_m2": 6.07, "asymmetry": 0.12, "Vzz_axis": "along c", "isotope": "121Sb", "quadrupole_coupling_size_MHz": 79.7, "highest_NQR_line_MHz": 23.8}}}, "structure": {"cell": {"a": 10.513, "c": 4.976}, "sites": [["Nb", "16j", 0.0807, 0.2944, 0.245], ["Pd", "2a", 0, 0, 0], ["Si", "4c", 0, 0.5, 0], ["Sb", "8i", 0.1518, 0.1518, 0.7258]], "relaxed_in": "r²SCAN", "starting_structure": "a calculated one from the Materials Project"}, "ground_state": {"method": "r²SCAN", "program": "our DFT code", "energy_above_hull_meV_per_atom": 0, "magnetic_order": "none"}, "notes_on_the_results": {"notes": ["Among the atoms of Sb, Vzz lies along 4 different directions.", "By Löwdin's projections, Sb's p orbital along the axis of Vzz holds 1.18 electrons, and the two across it 1.19 each on average. These counts move charge from anions to cations, so they compare only between sites with like neighbours, and to about 0.03 electron. In our tests an imbalance of under 0.2 electron followed the gradient poorly.", "At Nb, Pd and Si, a coarser mesh of k-points may change the gradient by up to a quarter, or by 0.04 × 10²¹ V/m² where it is small."]}, "run_times": {"this_property": ["Our DFT code, r²SCAN single point with electric field gradients (15 atoms, 648 k-points): 23 s on 16 vCPUs (AMD EPYC).", "Our DFT code, r²SCAN single point with electric field gradients (15 atoms, 320 k-points): 41 s on 4 vCPUs (AMD EPYC).", "Our DFT code, r²SCAN single point (15 atoms, 320 k-points): 58 s on 4 vCPUs (AMD EPYC).", "Together these used 13 vCPU-minutes."]}}